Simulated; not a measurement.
{"formula": "Cr2P5O16", "space_group": "P2/c", "property": "surface energy and band edges", "of": {"face": "(0 1 0)", "termination": "2 P, with 4 O at 0.30 Å beneath it as cut"}, "method": {"name": "r²SCAN on a slab, with HSE06 for the band edges that are marked so", "program": "dft", "known_error": "Magnets with a gap are untested, and on ten faces of other crystals ionisation energies were on average 0.8 eV too low in r²SCAN and 0.4 eV off in HSE06, and up to 1.7 and 1.1 too low."}, "notes": ["The cut parts groups that share a corner in the crystal, and leaves the bridging O on only one of them. Such a face may bond again in a way that wasn't found, and lie much lower.", "The slab was started in the crystal's magnetic order, and no other was tried at the face.", "The band edges are the crystal's own, and leave out the face's states in the gap.", "The moments are sizes, for each element's outermost atoms, however deep those lie. Each is within a sphere whose radius is about 0.4 of its atom's shortest bond, so a change in that bond at the face changes the value by that alone.", "The cut breaks 4.3 P–O (1.57 Å) bonds per nm², for the two new faces together.", "The slab's atoms weren't shaken in DFT, so any distortion that orders the orbitals at the face may have been missed. In our tests with a U on six faces whose ions have a choice of orbitals, shaking lowered two surface energies, by 12 and 23%.", "The slab is bare and stoichiometric. A learned potential (PET-OMat) chose its cut and starting positions, from which r²SCAN relaxed it, with its middle held. A reconstruction may have been missed.", "The remaining notes are on the crystal's structure and ground state.", "r²SCAN can choose the wrong magnetic order, or give one to a crystal that really has none."], "caution": "Some of these results are doubtful; see the notes after them.", "structure": {"cell": {"a": 4.969, "b": 6.66, "c": 18.634, "beta": 90.81}, "sites": [["Cr", "4g", 0.2456, 0.1808, 0.4071], ["P", "2e", 0, 0.2612, 0.25], ["P", "4g", 0.2438, 0.1246, 0.5762], ["P", "4g", 0.2642, 0.4601, 0.1308], ["O", "4g", 0.0461, 0.05, 0.9291], ["O", "4g", 0.0662, 0.3576, 0.0821], ["O", "4g", 0.1489, 0.1429, 0.3056], ["O", "4g", 0.2048, 0.4108, 0.2129], ["O", "4g", 0.2231, 0.3065, 0.6327], ["O", "4g", 0.3363, 0.2145, 0.5061], ["O", "4g", 0.4345, 0.0226, 0.111], ["O", "4g", 0.4429, 0.4207, 0.3818]], "relaxed_in": "r²SCAN", "starting_structure": "a calculated one from the Materials Project", "slab": {"atoms": 138, "thickness_A": 20.0, "surface_cell": {"a": 4.97, "b": 18.63, "gamma": 89.2}}}, "values": {"surface_energy_J_per_m2": 1.02, "ionisation_energy_eV": 7.59, "electron_affinity_eV": 7.45, "ionisation_energy_hse06_eV": 8.01, "electron_affinity_hse06_eV": 7.4, "gap_at_face_eV": 0.03, "filled_surface_states_above_valence_top_eV": 0.11, "tensile_surface_stress_averaged_over_directions_N_per_m": -1.5, "outer_atoms_move_out_from_slab_middle_A": {"P": -1.13}, "moment_within_spheres_of_topmost_atoms_μB": {"Cr": 2.27}, "their_moment_within_spheres_in_the_crystal_μB": {"Cr": 2.07}}, "ground_state": {"method": "r²SCAN", "program": "dft", "energy_above_hull_meV_per_atom": 1, "magnetic_order": "ferromagnetic", "kind_of_order_is_decided_in_this_method": false}, "notes_on_the_results": {"notes": ["Relaxing moves P atoms by up to 1.1 Å, so the values are of a face that has rearranged, and may no longer end as it was cut.", "HSE06 changes the step in potential across the face by 0.4 eV, far more than usual, so its band edges are less sure.", "In r²SCAN+U (U = 1 eV on Cr) the crystal has a gap of 0.20 eV. Here it's relaxed and cut without the U, which our slabs keep only for closed shells, or for magnets with a clear gap. The slab's d or f electrons may still have settled in other orbitals than the crystal's, which isn't checked directly.", "Another cut of this face, which the learned potential puts about as low or lower, wasn't calculated to the end or failed a check.", "The remaining notes are on the crystal's structure and ground state.", "The magnetic order is undecided, since the lowest states are too close to rank with confidence.", "Without a U, the gap in r²SCAN of a compound with moments on an open d shell can be several times too narrow."]}, "run_times": {"this_property": ["The learned potential PET-OMat, first guess at the structure, which DFT may not use (46 atoms): 14 s on 4 vCPUs (AMD EPYC).", "The learned potential PET-OMat, screening and relaxations of candidate slabs, 5 runs: from 8 s (at most 96 atoms) to 15 min (at most 200 atoms, 9 faces) on 16 vCPUs (Intel Xeon), summing to 29 min.", "r²SCAN relaxation in a fixed cell, 9 runs (spin-polarised, cell with vacuum): from 46 s (46 atoms, 20 k-points, 8 steps) to 11 min (138 atoms, 8 k-points, 9 steps) on 16 vCPUs, summing to 44 min.", "r²SCAN relaxation in a fixed cell (230 atoms, 12 k-points, spin-polarised, cell with vacuum, 5 steps): 10 min on 32 vCPUs (Intel Xeon).", "r²SCAN single point, 11 runs (spin-polarised): from 49 s (92 atoms, 12 k-points, cell with vacuum) to 20 min (230 atoms, 27 k-points, cell with vacuum) on 16 vCPUs, summing to 71 min.", "r²SCAN single point (46 atoms, 396 k-points, spin-polarised): 97 s on 16 vCPUs (AMD EPYC).", "r²SCAN single point, 2 runs (46 atoms, spin-polarised): 4 s (72 k-points) and 7 s (378 k-points) on one H100 GPU.", "HSE06 single point with band energies, 2 runs (46 atoms, 18 k-points, bands at 2 k-points, spin-polarised): 1.8 to 2.1 min each on 32 vCPUs (Intel Xeon).", "PBEsol+U single point, 2 runs (46 atoms, 9 k-points, spin-polarised): 12 to 28 s each on 4 vCPUs.", "PBEsol+U search for the lowest filling of the orbitals (46 atoms, 9 k-points, spin-polarised, light settings): 6.2 min on 4 vCPUs (AMD EPYC 9R45).", "HSE06 single point with band energies (46 atoms, 18 k-points, bands at 5 k-points, spin-polarised): 2.8 min on 32 vCPUs (Intel Xeon).", "r²SCAN single point with band energies, 4 runs (spin-polarised): from 29 s (46 atoms, 18 k-points, bands at 1 k-point) to 8.5 min (230 atoms, 27 k-points, bands at 10 k-points, cell with vacuum) on 16 vCPUs, summing to 18 min.", "HSE06 single point, 2 runs (spin-polarised, cell with vacuum): 9.3 min (46 atoms, 20 k-points) and 49 min (92 atoms, 10 k-points) on 16 vCPUs (Intel Xeon).", "HSE06 single point (138 atoms, 8 k-points, spin-polarised, cell with vacuum): 57 min on 32 vCPUs (Intel Xeon).", "Together these used 99 vCPU-hours and 11 s of an H100.", "These runs were for 4 cuts of its faces together."]}}